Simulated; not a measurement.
{"material": "amorphous SiO₂/largely crystalline HfO₂ with an oxide layer of 75% Pa and 25% Nb", "family": "dipole layers between amorphous silica and largely crystalline hafnia", "design": {"dopant": "Nb", "codopant": "Pa", "share": 75}, "added_cations_1e14_per_cm2": {"Nb": 1.81, "Pa": 5.44}, "method": "Learned potentials made this structure. NEP89 quenched the two films, and PET-MAD relaxed them, and then, with every mass set to 25 u, melted the middle of the stack at 5000 K, held it at 3200 K for 4.5 ps, cooled it to 1400 K in 9 ps and then to 100 K, and relaxed it. r²SCAN at 500 eV (PAW, Γ point, dipole correction) then relaxed it for up to 12 steps, towards 0.12 eV/Å. Atoms tagged 0 stayed where the potentials put them, and those tagged 2 moved as one body. The undoped stacks' and crystalline oxides' values were calculated beforehand in the DFT code, with the same PAW files. A threshold shift is the vacuum step of a blank, which is the same stack with a layer of HfO₂, less this stack's.", "check_against_measurements": "This method missed its check: for six elements, differences between mean shifts were 0.32 V off, where 0.25 was allowed and predicting no change gives 0.44. That supports a large change's direction, and not its size. The other quantities are unchecked. No measured shift was compared for Nb. No measured shift was compared for Pa.", "limits": "There is no silicon channel, gate metal or fixed charge, and the layer was put at the interface by hand. The potentials have no explicit long-range electrostatics. PET-MAD's energies favour large dipoles more than r²SCAN's do, so it probably exaggerates differences between layers. The slab's free faces can set its gap. The melt's height is fixed by an assumed volume for each oxide, which the added thickness mostly repeats.", "note": "This is one small glass. Its step scatters from glass to glass by 0.6 to 1.2 V, depending on the layer, so only the mean of many is a prediction. A state's shares are as the DFT code divides it among the atoms, and another division would give other shares.", "zero_of_the_shifts": "The blank only adds HfO₂ to HfO₂, which should shift nothing, yet its vacuum step lies 0.26 ± 0.05 V from that of the stack with no layer, for an unknown cause. So the zero of these shifts is unsure by about that much, and those from the blank were mostly more negative than the measured ones. This layer's mean shift is negative from the blank and positive from the stack with no layer, so the calculation doesn't show which way it moves a threshold.", "threshold_shift_of_all_cells_V": {"mean": -0.155, "standard_error": 0.06, "cells": 128, "mean_from_the_stack_with_no_layer": 0.11}, "r2SCAN": {"vacuum_step_hafnia_less_silica_eV": -1.173, "slab_gap_eV": 2.258, "highest_filled_state_shares": {"O": 0.93, "Si": 0.02, "Hf": 0.04, "Pa": 0.01, "Nb": 0.0}, "lowest_empty_state_shares": {"O": 0.1, "Si": 0.0, "Hf": 0.0, "Pa": 0.89, "Nb": 0.0}, "threshold_shift_V": -0.507, "largest_force_left_eV_per_angstrom": 0.648, "dopants": {"Nb": {"effective_coordination_number": 4.07, "oxygen_bond_angstrom": 1.889, "share_of_its_oxygens_on_Si": 0.22, "share_of_its_oxygens_on_Hf": 0.33}, "Pa": {"effective_coordination_number": 5.65, "oxygen_bond_angstrom": 2.18, "share_of_its_oxygens_on_Si": 0.38, "share_of_its_oxygens_on_Hf": 0.45}}, "Si_O_Si_bridges": 38, "oxygens_on_one_Si": 20, "O_O_bonds": 0}, "structure_from_the_learned_potentials": {"cell_angstrom": [10.5, 10.5, 30.0], "elements": "O O Si O O Si O Si Si O O O Si O O O O O O O O O O Si O O O O O Si Si O Si Si O O O O Si O O O O Si Si O Si Si Si O O Si Si O Si O O O Si O O O Si O Si O O Si O O O Si O O Hf O O O Hf O Hf O O O O O O Hf O O Hf O O O O O Hf O Hf O Hf O Hf O Hf Hf O Hf Hf Hf O Hf O O Hf O O Hf O Hf O Hf O O O O O O O O Hf Hf O Hf O O O O Hf O Hf O O O O Pa O Pa Pa O O O O O O O O O O O Nb O Pa O Pa O Pa O Nb O O O", "tags": "1011100100000111101111000110011001011110001000101000001011010010000110101212212112111221121111211222112222122221212121221122122111121112222112121111111111111111111111111111", "positions_angstrom": [[6.494, 7.537, 11.123], [4.267, 9.809, 8.834], [3.562, 1.439, 11.572], [8.237, 4.95, 17.98], [1.002, 9.676, 12.953], [1.011, 0.326, 6.786], [6.202, 9.382, 6.913], [5.223, 4.148, 14.877], [4.406, 6.244, 7.255], [1.91, 1.123, 5.685], [3.037, 5.492, 7.646], [6.726, 3.792, 5.226], [10.164, 8.204, 6.674], [1.084, 6.439, 10.069], [8.933, 10.222, 14.645], [3.401, 0.049, 12.406], [7.902, 7.532, 17.349], [7.624, 4.59, 7.644], [2.216, 9.209, 10.505], [4.2, 3.722, 16.034], [2.841, 2.728, 12.172], [2.976, 1.172, 10.075], [8.337, 10.475, 7.904], [10.288, 6.881, 9.215], [7.386, 8.302, 8.952], [1.845, 4.004, 9.38], [8.19, 9.44, 11.322], [5.408, 3.419, 7.507], [9.9, 5.67, 8.209], [2.338, 9.309, 12.162], [6.272, 1.95, 12.696], [10.489, 1.35, 7.492], [3.357, 1.663, 6.212], [1.837, 5.09, 10.592], [8.288, 2.269, 6.572], [6.485, 4.976, 15.615], [3.392, 5.484, 10.927], [1.978, 3.831, 14.318], [7.854, 8.136, 10.455], [9.252, 4.658, 5.722], [2.946, 2.609, 7.493], [0.332, 9.541, 6.06], [2.604, 7.201, 17.084], [2.288, 4.052, 7.821], [7.985, 3.82, 6.253], [8.599, 2.178, 9.208], [8.004, 3.091, 10.448], [4.647, 9.438, 7.292], [2.787, 10.23, 9.376], [0.233, 6.815, 6.039], [1.908, 10.267, 8.011], [6.268, 4.406, 8.497], [8.918, 1.454, 7.81], [4.84, 5.424, 5.889], [2.76, 10.208, 16.343], [10.433, 8.205, 8.288], [3.036, 7.902, 12.69], [6.575, 3.79, 9.927], [7.622, 9.087, 7.567], [5.484, 7.68, 13.588], [4.16, 0.255, 6.439], [5.475, 5.844, 8.464], [1.232, 6.415, 16.536], [4.175, 7.852, 7.045], [10.364, 5.351, 6.677], [8.543, 8.26, 6.514], [1.026, 4.237, 6.82], [1.481, 3.255, 12.906], [6.783, 5.167, 12.409], [4.233, 2.712, 5.295], [8.548, 7.29, 13.156], [5.255, 3.833, 5.911], [2.874, 4.103, 21.041], [6.749, 0.696, 24.714], [7.004, 2.389, 20.646], [6.752, 4.195, 24.724], [1.498, 0.693, 24.715], [10.471, 7.274, 17.031], [2.793, 9.436, 24.346], [0.407, 0.739, 21.094], [6.939, 5.98, 20.722], [9.519, 2.443, 22.955], [3.047, 2.817, 18.823], [1.357, 9.852, 15.706], [3.062, 8.202, 20.282], [9.191, 7.695, 24.767], [6.797, 5.942, 22.762], [4.259, 4.231, 19.604], [8.336, 2.372, 19.124], [6.794, 9.445, 22.757], [1.522, 5.863, 20.653], [8.247, 9.547, 18.97], [0.361, 4.155, 21.06], [5.735, 7.667, 21.117], [6.798, 2.452, 22.76], [3.058, 5.844, 19.264], [9.553, 4.048, 19.307], [1.546, 5.939, 22.762], [2.796, 2.439, 24.348], [6.75, 7.696, 24.716], [6.891, 9.435, 20.577], [5.603, 4.247, 21.159], [8.045, 9.442, 24.341], [4.266, 9.438, 22.955], [0.132, 0.693, 23.241], [8.046, 2.441, 24.345], [0.352, 2.437, 19.11], [8.046, 5.942, 24.348], [2.795, 5.937, 24.35], [0.131, 7.692, 23.242], [3.939, 7.689, 24.773], [2.132, 3.181, 16.146], [3.944, 4.188, 24.774], [9.168, 4.538, 13.876], [5.38, 7.69, 23.245], [9.278, 0.647, 17.309], [4.268, 5.94, 22.962], [9.55, 0.714, 19.388], [1.498, 7.689, 24.718], [0.135, 4.193, 23.245], [0.727, 1.919, 15.723], [1.605, 9.492, 20.654], [9.19, 0.69, 24.766], [9.517, 9.443, 22.949], [6.514, 0.48, 13.346], [3.938, 0.684, 24.768], [1.548, 2.449, 22.761], [0.59, 7.675, 21.148], [2.864, 0.652, 20.271], [0.281, 9.415, 19.137], [0.293, 0.5, 14.376], [5.385, 4.192, 23.249], [5.82, 5.754, 18.926], [1.779, 2.406, 20.546], [8.212, 7.416, 20.297], [4.271, 2.442, 22.961], [1.544, 9.44, 22.759], [9.194, 4.19, 24.768], [5.38, 0.69, 23.243], [8.143, 4.302, 20.734], [9.587, 7.758, 18.754], [1.501, 4.192, 24.723], [7.601, 2.297, 11.809], [9.518, 5.942, 22.958], [8.169, 0.626, 20.906], [7.441, 9.083, 13.34], [1.06, 4.527, 11.909], [4.474, 0.923, 18.575], [5.019, 6.265, 12.012], [10.489, 5.941, 19.313], [5.677, 0.681, 20.984], [6.707, 8.985, 15.423], [6.009, 0.817, 17.208], [3.117, 9.674, 17.888], [5.567, 9.364, 18.996], [8.967, 4.304, 10.887], [3.867, 9.393, 15.434], [5.185, 7.086, 16.807], [4.428, 5.295, 13.943], [9.128, 7.1, 10.377], [8.669, 5.415, 12.508], [1.257, 4.848, 16.945], [7.752, 10.077, 16.69], [1.645, 6.645, 14.954], [3.6, 7.415, 14.854], [5.625, 2.695, 19.163], [4.134, 7.697, 18.584], [5.121, 1.833, 11.568], [6.898, 5.964, 17.183], [0.465, 2.021, 13.026], [3.186, 1.262, 16.586], [5.838, 2.994, 13.887]]}, "structure_after_r2SCAN": {"cell_angstrom": [10.5, 10.5, 30.0], "elements": "O O Si O O Si O Si Si O O O Si O O O O O O O O O O Si O O O O O Si Si O Si Si O O O O Si O O O O Si Si O Si Si Si O O Si Si O Si O O O Si O O O Si O Si O O Si O O O Si O O Hf O O O Hf O Hf O O O O O O Hf O O Hf O O O O O Hf O Hf O Hf O Hf O Hf Hf O Hf Hf Hf O Hf O O Hf O O Hf O Hf O Hf O O O O O O O O Hf Hf O Hf O O O O Hf O Hf O O O O Pa O Pa Pa O O O O O O O O O O O Nb O Pa O Pa O Pa O Nb O O O", "tags": "1011100100000111101111000110011001011110001000101000001011010010000110101212212112111221121111211222112222122221212121221122122111121112222112121111111111111111111111111111", "positions_angstrom": [[6.604, 6.956, 10.965], [4.267, 9.809, 8.834], [3.365, 1.658, 11.492], [7.998, 5.26, 18.316], [0.624, 10.024, 12.734], [1.011, 0.326, 6.786], [6.202, 9.382, 6.913], [5.312, 3.849, 14.942], [4.406, 6.244, 7.255], [1.91, 1.123, 5.685], [3.037, 5.492, 7.646], [6.726, 3.792, 5.226], [10.164, 8.204, 6.674], [1.124, 6.484, 10.042], [8.555, 10.102, 14.387], [3.105, 0.362, 12.427], [7.845, 7.474, 16.93], [7.624, 4.59, 7.644], [2.108, 9.402, 10.512], [4.265, 3.495, 16.094], [2.389, 2.875, 11.817], [3.094, 1.268, 9.943], [8.337, 10.475, 7.904], [10.288, 6.881, 9.215], [7.386, 8.302, 8.952], [1.876, 4.074, 9.41], [7.959, 9.199, 11.3], [5.408, 3.419, 7.507], [9.9, 5.67, 8.209], [2.049, 9.617, 12.155], [6.138, 1.776, 12.661], [10.489, 1.35, 7.492], [3.357, 1.663, 6.212], [1.822, 5.14, 10.66], [8.288, 2.269, 6.572], [6.622, 4.653, 15.626], [3.34, 5.52, 11.176], [2.114, 3.607, 14.242], [7.803, 7.87, 10.402], [9.252, 4.658, 5.722], [2.946, 2.609, 7.493], [0.332, 9.541, 6.06], [2.548, 6.97, 16.656], [2.288, 4.052, 7.821], [7.985, 3.82, 6.253], [8.599, 2.178, 9.208], [7.993, 3.01, 10.493], [4.647, 9.438, 7.292], [2.803, 10.294, 9.354], [0.233, 6.815, 6.039], [1.908, 10.267, 8.011], [6.268, 4.406, 8.497], [8.918, 1.454, 7.81], [4.84, 5.424, 5.889], [2.512, 9.929, 16.184], [10.433, 8.205, 8.288], [2.623, 8.268, 12.852], [6.576, 3.872, 9.983], [7.622, 9.087, 7.567], [5.18, 7.304, 13.06], [4.16, 0.255, 6.439], [5.475, 5.844, 8.464], [1.139, 6.179, 16.186], [4.175, 7.852, 7.045], [10.364, 5.351, 6.677], [8.543, 8.26, 6.514], [1.026, 4.237, 6.82], [1.257, 3.305, 12.911], [7.156, 4.898, 12.654], [4.233, 2.712, 5.295], [8.552, 7.131, 13.128], [5.255, 3.833, 5.911], [2.799, 3.97, 20.644], [6.668, 0.523, 24.331], [6.916, 2.218, 20.286], [6.671, 4.022, 24.341], [1.417, 0.52, 24.332], [10.405, 7.044, 16.735], [2.712, 9.263, 23.962], [0.286, 0.552, 20.702], [6.924, 5.768, 20.294], [9.438, 2.27, 22.572], [2.908, 2.613, 18.464], [1.103, 9.774, 15.475], [2.764, 7.744, 20.051], [9.109, 7.522, 24.384], [6.716, 5.769, 22.379], [4.174, 4.047, 19.212], [8.235, 2.303, 18.758], [6.713, 9.272, 22.374], [1.527, 5.823, 20.293], [8.036, 9.44, 18.551], [0.299, 3.984, 20.72], [5.61, 7.448, 20.727], [6.717, 2.279, 22.377], [2.947, 5.62, 18.78], [9.469, 3.942, 19.136], [1.465, 5.766, 22.379], [2.715, 2.266, 23.965], [6.669, 7.524, 24.333], [6.765, 9.204, 20.204], [5.527, 4.101, 20.754], [7.964, 9.269, 23.958], [4.185, 9.265, 22.572], [0.051, 0.52, 22.858], [7.965, 2.268, 23.962], [0.237, 2.297, 18.778], [7.965, 5.769, 23.964], [2.713, 5.764, 23.967], [0.05, 7.519, 22.858], [3.858, 7.516, 24.389], [2.128, 2.963, 16.116], [3.863, 4.015, 24.391], [9.589, 4.65, 14.054], [5.299, 7.517, 22.862], [9.145, 0.502, 16.902], [4.187, 5.767, 22.579], [9.424, 0.585, 18.979], [1.416, 7.516, 24.334], [0.054, 4.02, 22.862], [0.628, 1.87, 15.669], [1.455, 9.299, 20.256], [9.109, 0.517, 24.383], [9.436, 9.27, 22.566], [6.127, 0.204, 12.986], [3.857, 0.511, 24.385], [1.467, 2.276, 22.378], [0.379, 7.551, 20.788], [2.746, 0.475, 19.986], [0.079, 9.227, 18.782], [-0.063, 0.552, 14.354], [5.304, 4.019, 22.866], [5.572, 5.67, 18.619], [1.653, 2.268, 20.209], [8.067, 7.4, 20.029], [4.19, 2.269, 22.578], [1.463, 9.267, 22.375], [9.113, 4.018, 24.385], [5.299, 0.517, 22.859], [8.092, 4.051, 20.608], [9.457, 7.529, 18.436], [1.42, 4.019, 24.34], [7.44, 2.117, 11.724], [9.437, 5.769, 22.575], [8.046, 0.466, 20.502], [7.088, 8.795, 13.164], [0.85, 4.731, 11.996], [4.289, 0.716, 18.364], [5.392, 5.429, 11.864], [10.47, 5.797, 19.021], [5.54, 0.49, 20.569], [6.408, 8.762, 15.096], [5.852, 0.608, 16.988], [2.778, 9.408, 17.775], [5.319, 9.122, 18.66], [9.009, 4.124, 10.991], [3.625, 9.055, 15.364], [5.147, 6.836, 16.482], [4.618, 4.928, 13.883], [9.173, 6.998, 10.38], [9.137, 5.378, 12.581], [1.176, 4.654, 16.711], [7.529, 9.942, 16.413], [1.498, 6.353, 14.59], [3.449, 7.188, 14.428], [5.48, 2.477, 18.846], [3.937, 7.472, 18.277], [4.877, 2.241, 11.707], [6.753, 5.944, 16.962], [0.129, 2.179, 13.063], [3.067, 0.953, 16.418], [5.974, 2.64, 14.045]]}, "run_times": ["melt and quench of 2 cells with the learned potential PET-MAD, 64 runs (172 atoms): 2,257 to 5,533 s each on 4 vCPUs (AMD EPYC, Intel Xeon).", "r²SCAN relaxation, 128 runs (172 atoms): 308 to 2,374 s each on 16 vCPUs (AMD EPYC, Intel Xeon).", "HSE06 single point, 4 runs (172 atoms): 555 to 691 s each on 16 vCPUs (AMD EPYC)."]}